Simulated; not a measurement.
{"film": "amorphous CaMgSi₂O₆", "guest": "Co", "charge": "0", "method": "Plane-wave PAW DFT in our DFT code, at Γ, in fixed periodic cells with one added atom of the guest. Many starts were proposed by a learned potential, and r²SCAN found every structure here, with a cutoff of 330 eV, coarse grids and a held total spin. Energies are single points at those structures, with a free spin and the program's search for lower electronic states, in r²SCAN, r²SCAN+rVV10 and PBEsol at 570 eV, and in HSE06 and DD-PBE0 at 510 eV. (The cutoffs are smooth, and the program's warnings quote their upper ends, 10% higher.) Another method may prefer another site, spin or path than r²SCAN's. DD-PBE0 is PBE0 with 1/ε∞ of exact exchange, here 0.38. A full shell with a wide gap was tested for a magnetic state only in r²SCAN. There is no spin–orbit coupling, and no thermal or zero-point term. A cell's highest filled and lowest empty Kohn–Sham levels are given where they lie at the guest, shifted for its images, which can put them outside the gap.", "cells": "The film is modelled by 6 periodic cells, with no surface, which were chosen from 8 for a low energy, a wide gap and few dangling bonds. First the learned potential PET-MAD-S 1.6 quenched them from the melt at a median rate of about 70 K/ps, with springs to keep hot anions from pairing. r²SCAN, in an earlier build of our DFT code, then aged each by keeping whichever of over 100 local disturbances lowered it, and r²SCAN+rVV10 relaxed it to zero stress. This record uses 2 of them.", "check_against_measurements": "This film and charge haven't been checked. In the method's main check, which it missed, singly charged ions' barriers in SiO₂ and As₂Se₃ were about a quarter too low. Six looser comparisons were from 56% too low to 31% too high, and four disputed or doubtful measurements were missed by factors of 2 to 9.", "known_errors": "Cells' barriers scatter by a median 21% of their mean. A missed chain leaves a barrier too high, and a missed site too low. Searched twice as hard from another seed, 11 barriers under 2.8 eV moved by a mean of 7% (37% at worst). Higher ones are usually too high: 11 moved by a mean of 12% (39% at worst), mostly downwards. The RPA, at r²SCAN's structures, differed from 113 full shells' barriers by a mean of 4%, and VASP's r²SCAN from 14 barriers by 1%. In cells four times as large, 9 barriers at charge +1 moved by a mean of 1.4%, and 3 other saddles weren't found again. Real films have rarer and deeper traps, and other defects, than a few small cells do.", "film_alone": {"atoms_in_a_cell": {"Ca": 11, "Mg": 11, "O": 66, "Si": 22}, "density_g_per_cm3": 2.88, "r²SCAN_permittivity_at_Γ_as_a_median_of_three_cells": {"static": 7.91, "optical": 2.63}, "gap_at_Γ_eV": {"r²SCAN": 4.8, "r²SCAN+rVV10": 4.7, "PBEsol": 4.13, "HSE06": 5.9, "DD-PBE0": 7.95}}, "definitions": "A cell's barrier is the highest top on the lowest chain of hops found that takes the guest from its lowest site to a site at least 10 Å away, and counts from the lowest site. The search, in r²SCAN, pulled the guest from the low sites in many directions, ran elastic bands between some of them, converged the saddles that mattered, and relaxed to both sides of each. The other methods were run only at the first site and r²SCAN's one or two highest tops, so they can miss their own highest. It's that atom's own barrier, with no field and no other defect. The charge is the whole cell's, and the barrier has no correction for its images. The film's strain energy is that of its atoms as they stand, with the guest taken away, over the untouched film. Its lasting change compares the last site with the first, each emptied and relaxed. Two of the film's atoms count as bonded up to 0.33 Å over their covalent radii's sum, unless both are Si, Ge, B or P and they share two or more N, O or C neighbours. A bond is listed as broken or made only if their distance also changes by over 0.5 Å, and a metal's contacts with metals, Si or Ge aren't listed.", "this_charge's_mean_energy_over_the_stablest_at_mid-gap_eV": {"HSE06": 2.36}, "mean_barrier_eV": {"r²SCAN": 2.35, "r²SCAN+rVV10": 2.32, "PBEsol": 2.1, "HSE06": 2.48, "DD-PBE0": 2.65}, "methods_spread_percent_of_r²SCAN's": 23, "methods_agree_on_the_cells'_order": false, "rates": {"about": "log₁₀ of the rate a second of such a move, from each method's mean barrier, with an assumed prefactor of 10¹³ a second, no field, and the film and the charge unchanged. An error of 0.2 eV is 1.5 powers of ten at 400 °C.", "100 °C": {"r²SCAN": -18.7, "r²SCAN+rVV10": -18.3, "PBEsol": -15.4, "HSE06": -20.5, "DD-PBE0": -22.8, "r²SCAN's_slowest_and_fastest_cells": [-19.4, -18.1]}, "400 °C": {"r²SCAN": -4.6, "r²SCAN+rVV10": -4.4, "PBEsol": -2.7, "HSE06": -5.6, "DD-PBE0": -6.8, "r²SCAN's_slowest_and_fastest_cells": [-5.0, -4.2]}}, "by_cell": {"cell 1": {"search": "10 paths that a learned potential proposed, 1095 pulls (134 of them drawing together atoms of the film that had lost a bond) and 26 bands met 412 sites and 95 converged saddles, in 37,859 force calls, of which the last 4,342 gained little or nothing. It had gone on from a lower site that was found after it first ended.", "barrier_eV": {"r²SCAN": 2.3, "r²SCAN+rVV10": 2.26, "PBEsol": 2.14, "HSE06": 2.19, "DD-PBE0": 2.06}, "r²SCAN": {"lowest_site": {"film's_bonds_changed": {"broken": {"Ca–O": 19, "Mg–O": 12, "Si–O": 4}, "made": {"Ca–O": 19, "Mg–O": 14, "Si–O": 3}}, "neighbours_Å": "O 1.78, O 1.93, Si 2.19", "guest's_Bader_charge_e": 0.38, "cell's_moment_μB": 1.0, "guest's_Hirshfeld_moment_μB": 1.1, "highest_filled_level": {"over_the_film's_valence_edge_eV": 2.38, "share_on_the_guest": 0.75}, "lowest_empty_level": {"over_the_film's_valence_edge_eV": 4.25, "share_on_the_guest": 0.43}, "film's_strain_energy_eV": 4.1, "atoms_within_3.6_Å_of_the_guest_xyz": "O -0.54 -1.50 -0.79; O 1.35 1.27 0.55; Si -1.92 0.69 -0.78; O 2.26 -0.79 -0.96; Si 2.62 0.65 -0.33; O -2.45 -0.40 1.46; Ca 0.67 -0.67 -2.75; Mg -2.26 -1.98 0.17; O 1.65 -2.16 1.41; O -1.56 1.24 -2.35; O -0.51 0.91 3.00; O -3.07 -0.45 -1.03; Ca 1.07 -3.09 -0.85; Si -1.79 -0.08 2.88; Mg 0.69 -1.40 3.02; O -2.78 1.96 -0.09; Ca 0.60 3.40 -0.12; Mg 1.63 1.66 2.63"}, "highest_top": {"distance_from_the_lowest_site_Å": 6.0, "film's_bonds_changed_since_then": {"broken": {"Ca–O": 2, "Mg–O": 2}, "made": {"Ca–O": 5, "Mg–O": 1, "Si–O": 1}}, "neighbours_Å": "O 1.81, O 1.85", "guest's_Bader_charge_e": 0.54, "cell's_moment_μB": 1.0, "guest's_Hirshfeld_moment_μB": 1.72, "lowest_empty_level": {"over_the_film's_valence_edge_eV": 4.44, "share_on_the_guest": 0.67}, "film's_strain_energy_eV": 2.35, "atoms_within_3.6_Å_of_the_guest_xyz": "O 0.97 -0.93 -1.22; O -0.62 1.35 1.10; Si 0.77 1.83 1.89; Ca 2.76 -0.06 -0.12; O 1.97 0.82 1.79; Ca -2.74 0.32 0.87; Si 0.46 -1.09 -2.75; O -2.48 -1.59 -0.53; Ca 0.04 2.93 -0.70; O -0.75 0.05 -3.05; O 0.51 -2.33 2.16; Ca -1.53 -3.09 0.97; O 2.63 2.17 -1.08"}, "hops": [{"top_eV": 0.71, "top_is": "the highest point of a pull or a band, as no saddle converged", "neighbours_at_the_top_Å": "O 1.90, O 2.06, Si 2.12, O 2.32, O 2.48", "next_site_eV": 0.14, "neighbours_there_Å": "O 1.88, O 1.91, Si 2.15, O 2.47", "guest_moves_Å": 1.8, "film's_largest_move_Å": 0.8, "lesser_sites_passed": 1}, {"top_eV": 1.13, "neighbours_at_the_top_Å": "O 1.89, O 1.97, O 2.09, Si 2.10, Ca 3.25", "next_site_eV": 0.47, "neighbours_there_Å": "O 1.82, O 1.83, Si 2.23, O 2.24, Ca 2.92", "guest_moves_Å": 2.4, "film's_largest_move_Å": 1.8, "lesser_sites_passed": 2}, {"top_eV": 1.93, "neighbours_at_the_top_Å": "O 1.88, O 1.88, O 2.42", "next_site_eV": 1.19, "neighbours_there_Å": "O 1.84, O 1.88, O 2.33", "guest_moves_Å": 3.8, "film's_largest_move_Å": 1.3, "lesser_sites_passed": 2}, {"top_eV": 2.3, "neighbours_at_the_top_Å": "O 1.81, O 1.85", "next_site_eV": 0.57, "neighbours_there_Å": "O 1.83, O 2.00, Si 2.27, Ca 3.54", "guest_moves_Å": 3.8, "film's_largest_move_Å": 2.7, "lesser_sites_passed": 5}, {"top_eV": 1.51, "neighbours_at_the_top_Å": "O 1.86, O 2.02", "next_site_eV": 0.78, "neighbours_there_Å": "O 1.96, O 1.96, Mg 3.03, Ca 3.12", "guest_moves_Å": 0.8, "film's_largest_move_Å": 2.3}, {"top_eV": 1.85, "neighbours_at_the_top_Å": "O 1.97, O 2.08, O 2.15, Ca 3.17", "next_site_eV": 1.63, "neighbours_there_Å": "O 2.13, O 2.14, O 2.20, O 2.23, Si 2.35, Ca 2.87", "guest_moves_Å": 3.4, "film's_largest_move_Å": 2.3, "lesser_sites_passed": 5}], "film's_bonds_changed_at_the_end": {"broken": {"Ca–O": 1, "Mg–O": 1}, "made": {"Mg–O": 1, "Si–O": 1}}, "lasting_change_in_the_film_eV": 0.0}}, "cell 2": {"search": "8 paths that a learned potential proposed, 485 pulls (75 of them drawing together atoms of the film that had lost a bond) and 14 bands met 199 sites and 55 converged saddles, in 21,334 force calls, of which the last 3,774 gained little or nothing.", "barrier_eV": {"r²SCAN": 2.4, "r²SCAN+rVV10": 2.38, "PBEsol": 2.07, "HSE06": 2.76, "DD-PBE0": 3.25}, "r²SCAN": {"lowest_site": {"film's_bonds_changed": {"broken": {"Ca–O": 2, "Mg–O": 3, "Si–O": 3}, "made": {"Ca–O": 5, "Mg–O": 6, "Si–O": 1}}, "neighbours_Å": "O 1.99, O 1.99, O 2.06, Si 2.33, O 2.45", "guest's_Bader_charge_e": 1.06, "cell's_moment_μB": 3.0, "guest's_Hirshfeld_moment_μB": 2.52, "highest_filled_level": {"over_the_film's_valence_edge_eV": 2.09, "share_on_the_guest": 0.3}, "lowest_empty_level": {"over_the_film's_valence_edge_eV": 3.7, "share_on_the_guest": 0.85}, "film's_strain_energy_eV": 5.99, "atoms_within_3.6_Å_of_the_guest_xyz": "O -0.87 0.37 1.75; O -0.49 -1.83 -0.61; O -0.21 1.96 -0.59; Si 1.94 -0.82 0.99; O 1.21 0.25 -2.12; Si -0.11 1.72 2.23; Si 2.70 0.14 -1.51; Ca -0.51 -0.96 -2.91; O 1.21 2.36 1.62; Si -1.63 2.42 -1.16; O 2.88 -1.18 -0.49; O 1.57 -2.38 1.49; Mg 1.42 2.92 -0.30; O 2.93 1.43 -0.45; O -2.74 1.96 0.00; O -1.85 1.44 -2.45; O -3.30 -0.82 0.34; Mg -2.67 -0.36 2.31; Si -1.02 -3.24 -1.17"}, "highest_top": {"distance_from_the_lowest_site_Å": 7.5, "film's_bonds_changed_since_then": {"broken": {"Ca–O": 7, "Mg–O": 6, "Si–O": 1}, "made": {"Ca–O": 4, "Mg–O": 3, "Si–O": 3}}, "neighbours_Å": "O 1.94, O 1.96, O 2.17, Ca 2.77, Ca 2.82, Ca 3.24", "guest's_Bader_charge_e": 0.49, "cell's_moment_μB": 1.0, "guest's_Hirshfeld_moment_μB": 1.64, "film's_strain_energy_eV": 1.67, "atoms_within_3.6_Å_of_the_guest_xyz": "O 0.38 0.69 -1.77; O 0.42 0.16 1.91; O -1.86 0.95 0.57; O -1.06 -1.90 -1.69; Ca -1.74 -0.95 1.94; Ca 1.24 2.29 1.08; Si 1.95 0.98 -1.94; Mg -0.62 -0.48 -2.99; Ca 0.52 -3.18 -0.39; O 2.77 1.59 -0.70; Si 1.54 -0.37 2.92; Si -2.97 1.48 -0.44; O -0.40 -3.03 1.76"}, "hops": [{"top_eV": 1.58, "neighbours_at_the_top_Å": "O 1.87, O 1.89, Si 2.24", "next_site_eV": 0.66, "neighbours_there_Å": "O 1.91, O 1.99, O 2.06, Si 2.29", "guest_moves_Å": 2.8, "film's_largest_move_Å": 1.3, "lesser_sites_passed": 4}, {"top_eV": 2.39, "neighbours_at_the_top_Å": "O 1.94, O 2.02, O 2.08, Si 2.28", "next_site_eV": 1.85, "neighbours_there_Å": "O 1.93, O 1.97, O 2.00, Si 2.16", "guest_moves_Å": 1.6, "film's_largest_move_Å": 1.5}, {"top_eV": 2.07, "top_is": "the highest point of a pull or a band, as no saddle converged", "neighbours_at_the_top_Å": "O 1.93, O 2.07, O 2.12, Si 2.17", "next_site_eV": 1.49, "neighbours_there_Å": "O 1.95, O 1.97, O 2.07, Si 2.28", "guest_moves_Å": 1.1, "film's_largest_move_Å": 1.3}, {"top_eV": 2.03, "neighbours_at_the_top_Å": "O 1.96, O 2.12, Si 2.30, O 2.33, O 2.39, Si 2.53", "next_site_eV": 1.47, "neighbours_there_Å": "O 1.96, O 1.99, O 2.06, Si 2.33, Ca 3.49", "guest_moves_Å": 0.4, "film's_largest_move_Å": 2.0}, {"top_eV": 2.24, "neighbours_at_the_top_Å": "O 1.93, O 1.99, O 2.08, O 2.45, Ca 3.27", "next_site_eV": 1.83, "neighbours_there_Å": "O 1.98, O 2.05, O 2.12, Ca 2.88", "guest_moves_Å": 0.7, "film's_largest_move_Å": 0.8, "lesser_sites_passed": 1}, {"top_eV": 2.4, "neighbours_at_the_top_Å": "O 1.94, O 1.96, O 2.17, Ca 2.77, Ca 2.82, Ca 3.24", "next_site_eV": 1.33, "neighbours_there_Å": "O 2.06, O 2.22, Mg 2.52, Mg 2.96", "guest_moves_Å": 4.5, "film's_largest_move_Å": 1.7, "lesser_sites_passed": 4}], "film's_bonds_changed_at_the_end": {"broken": {"Ca–O": 3, "Mg–O": 6, "Si–O": 1}, "made": {"Ca–O": 2, "Mg–O": 3, "Si–O": 3}}, "lasting_change_in_the_film_eV": -0.62}}}, "doubts": ["Some of these results are doubtful; see the notes after them."], "notes_on_the_results": {"doubts": ["At the highest top in cell 1, in r²SCAN, r²SCAN+rVV10, HSE06 and DD-PBE0, an electron lies in the film, away from the guest.", "At the highest top in cell 1, the state in HSE06 and DD-PBE0 has a moment of about 3 μB, but the structure was found with 1.", "At the highest top in cell 1, the program questions the state or energy in PBEsol (changed_orbitals).", "At the highest top in cell 2, in r²SCAN+rVV10 and HSE06, an electron lies in the film, away from the guest.", "At the highest top in cell 2, the state in r²SCAN and PBEsol has a moment of about 1 μB, but the structure was found with 3.", "At the highest top in cell 2, the program questions the state or energy in PBEsol (changed_orbitals).", "At the highest top in cell 2, the program questions the state or energy in HSE06 and DD-PBE0 (gap_may_close)."]}, "run_times": ["further relaxations at one charge, in r²SCAN at the searches' cutoff, in our DFT code, 2 runs (111 atoms): 166 to 281 s each on one H200.", "a stretch of the search for hops, in r²SCAN at the searches' cutoff, in our DFT code, 4 runs (111 atoms): 1,033 to 3,643 s each on one H200.", "bands that could complete a lower chain, in r²SCAN at the searches' cutoff, in our DFT code, 3 runs (111 atoms): 162 to 202 s each on one H100.", "relaxations of the film with the guest taken out, in r²SCAN at the searches' cutoff, in our DFT code, 3 runs (110 atoms): 139 to 401 s each on 4 vCPUs (AMD EPYC 9755, Intel Xeon).", "single points in r²SCAN, with the search for lower states, in our DFT code, 9 runs (110 to 111 atoms): 58 to 1,448 s each on 8 vCPUs (AMD EPYC, AMD EPYC 9755, Intel Xeon).", "a stretch of the search for hops, in r²SCAN at the searches' cutoff, in our DFT code, 4 runs (111 atoms): 1,074 to 4,034 s each on one H100.", "searches for saddles and their ends with a learned potential, and not DFT, 4 runs (111 atoms): 500 to 756 s each on one shared H100.", "saddles from proposed paths, in r²SCAN at the searches' cutoff, in our DFT code (111 atoms): 418 s on one H100.", "single points in r²SCAN, then r²SCAN+rVV10, then PBEsol, with the search for lower states, in our DFT code, 5 runs (111 atoms): 237 to 540 s each on 8 vCPUs (AMD EPYC, AMD EPYC 9755, Intel Xeon).", "single points in HSE06, then DD-PBE0, with the search for lower states, in our DFT code, 2 runs (111 atoms): 52 to 53 s each on one H100.", "saddles from proposed paths, in r²SCAN at the searches' cutoff, in our DFT code (111 atoms): 851 s on one H200.", "single points in HSE06, then DD-PBE0, with the search for lower states, in our DFT code, 3 runs (111 atoms): 34 to 57 s each on one H200."]}